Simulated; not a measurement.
{"film": "amorphous In–Ga oxide (In:Ga = 1:5)", "defect": "an oxygen vacancy", "method": "Plane-wave PAW DFT in VASP 6.6.1, with the potentials In_d, Ga_d_GW, Zn, O and H, at 450 eV, in a periodic amorphous cell of about 72 metal atoms, made self-consistent at the one k-point (¼, ¼, ¼). Each run begins with a rough one in PBEsol, which in a charged cell gives a BRMIX warning, as it starts from neutral atoms. Every run is a single point at a structure that r²SCAN relaxed in our DFT code, in a cell that a learned potential had quenched. A defect's structure is a minimum from a search about one site. It needn't be the lowest there, nor its charge the stable one. The cell has one defect for about 100 O, and a uniform background cancels any charge. Its O are matched to the perfect film's by the least movement, which also names any vacant site, and a distance from the defect is from the nearest of that site and its H. r²SCAN and LAK are meta-GGAs, and HSE06 is a screened hybrid. A shift is a core electron's binding energy, as XPS sees it, less its element's mean in the perfect cell. An initial-state shift has no hole, and is that of the depth of r²SCAN's 1s level, for the metals too. A shift with the hole comes from the cost in total energy of taking an electron from one atom's O 1s, In 3d, Ga 2p or Zn 2p shell and out of the cell, while the valence electrons relax, without spin, and the atoms and the other core electrons are held. That cost less the 1s level's depth is set against its mean over eight O, or two atoms of that metal, drawn at random from the perfect cell, and the difference is added to the initial-state shift. A defect's cell is aligned with the perfect one on the levels of the half of the atoms that lie furthest from the defect. The atoms described are any hydroxyl's O, the nearest metal to any H on metal and, where electrons are trapped, the nearby metal or pair of metals whose spheres gain most s electrons in r²SCAN. Beside an H, those must also match the metals that hold the electrons in our DFT code. If that leaves no O or no metal, the most changed one is added, which is that within 4 Å whose 1s level the defect moves most, up or down. In, Ga and Zn count as bonded to O within 2.65, 2.35 and 2.5 Å, and to H within 2.45, 2.2 and 2.25, and H to O within 1.3.", "film's_making": "The film is modelled by 8 cubic, periodic and stoichiometric cells of 180 atoms, with no surface and no hydrogen of their own. A learned potential cooled each from a melt, at 10 K/ps from 1,900 to 700 K, at no pressure. r²SCAN relaxed the cells to zero pressure, though a cube keeps a shear stress of about 1 GPa, and aged them: it put a vacancy (neutral, and +2) or a proton at each O, or a hydride beside each metal atom, relaxed, undid that and relaxed again, and kept any form that was over 0.04 eV lower with no O–O or metal–metal bond. A wider search can still find lower ones. A sputtered or ALD film isn't made so, and its structure may differ.", "known_errors": "An initial-state shift can have the wrong sign beside a defect: in our first 450 or so defects, r²SCAN's hole added 0.4 to 1.0 eV at a hydroxyl, and took 0.3 to 1.0 eV from a metal with trapped electrons, 0.2 ± 0.1 from a hydride's metal and 0.1 ± 0.2 from an O beside a vacancy. Beside a charged defect that was alone, with no free carriers, the shifts would be roughly 0.2 eV higher for each positive charge and lower for each negative one, which can be 100% of them, and that isn't added. The few drawn atoms leave the zero of the shifts with a hole unsure by about 0.04 eV, or 8% of a shift of 0.5 eV. In five defects' cells, a cutoff of 600 eV or four k-points moved r²SCAN's shifts by at most 0.01 eV, or 2% of their mean size. Between gases, such shifts were within about 5% of those of PySCF with all electrons, though each metal had only two or three gases. No larger cell was tried, and no second code has repeated a film.", "lab_check": "Against hydroxyls' measured O 1s shifts in eight crystalline hydroxides and oxyhydroxides, r²SCAN's were 14% (0.16 eV) off on average, mostly too small, which passes our bar of 25%. LAK's and HSE06's were 12% off. In amorphous InGaZnO₄, ZnGa₂O₄ and ZnAl₂O₄, seven separations of O 1s from a metal's line, less the same in that metal's own oxide, were 92% (0.23 eV) off in r²SCAN, which misses that bar, though the sources themselves scatter by 0.1 to 0.3 eV. The shifts of metal–metal bonds in GaSe and InSe had the right sign and were 33% too small, but are too few for a test. No shift at a vacancy or a hydride was checked.", "series": "XPS shifts: oxygen vacancies in amorphous In–Ga oxide (In:Ga = 1:5)", "cell": {"name": "cell 5, site 150", "atoms_with_no_defect": "In12 Ga60 O108", "side_Å": 12.96, "film's_density_g/cm³": 5.5}, "charge": "+2", "metals_about_the_vacant_site_in_the_perfect_film": "Ga3", "atoms_within_4_Å_of_the_defect_or_described_below,_by_their_numbers_in_this_cell,_xyz_in_Å": "the vacant site: 0.00 0.00 0.00; O 126: 0.18 0.25 1.45; Ga 14: 0.40 1.51 -0.05; O 77: 0.67 0.39 -1.46; Ga 27: -0.55 -1.04 -1.60; Ga 21: -1.59 -0.35 1.38; O 178: -1.86 -1.21 -0.23; O 174: 0.98 -2.41 0.35; O 110: -1.11 2.51 -0.37; In 7: 1.86 -1.22 1.87; O 115: -2.25 1.35 1.81; O 146: 3.07 -0.86 0.27; O 149: 1.71 2.83 -0.16; O 171: 0.58 -1.93 -2.67; O 168: -2.02 -0.40 -2.68; Ga 34: 2.52 -2.48 -0.78; In 5: 2.35 -0.07 -2.88; Ga 64: -2.90 2.48 0.41; O 106: -2.63 -1.21 2.64; Ga 33: -3.54 -0.47 -1.63; In 4: 0.34 0.84 3.84", "atoms": [{"line": "O 1s of atom 126", "is": "the most changed O within 4 Å", "neighbours_(and_how_many_O_each_metal_has)": "Ga at 1.87 Å (4 O), Ga at 1.97 Å (4 O), In at 2.27 Å (5 O), In at 2.47 Å (6 O)", "from_the_defect_Å": 1.48, "in_the_perfect_film": "Ga at 1.82 Å (5 O), In at 2.07 Å (5 O), In at 2.08 Å (6 O)", "moved_from_there_Å": 1.44, "initial-state_shift_in_r²SCAN_eV": 1.01, "of_which_the_change_from_the_perfect_film_eV": 1.53, "shift_with_the_hole_eV": {"r²SCAN": 0.69, "LAK": 0.71, "HSE06": 0.74}}, {"line": "Ga 2p of atom 21", "is": "the most changed metal within 4 Å", "neighbours": "O at 1.85, 1.85, 1.87 and 1.87 Å; nearest metal Ga at 3.07 Å", "from_the_defect_Å": 2.13, "in_the_perfect_film": "O at 1.82, 1.89, 1.92, 1.98 and 2.03 Å; nearest metal Ga at 2.88 Å", "moved_from_there_Å": 0.17, "initial-state_shift_in_r²SCAN_eV": 0.93, "of_which_the_change_from_the_perfect_film_eV": 0.96, "shift_with_the_hole_eV": {"r²SCAN": 0.88, "LAK": 0.9, "HSE06": 0.93}}], "other_atoms_within_4_Å": {"columns": "the atom (and its neighbours), its distance from the defect in Å, its initial-state shift in r²SCAN, and the change in that from the perfect film, in eV", "rows": ["Ga 14 (4 O) 1.56 0.46 0.81", "O 77 (InGa2) 1.65 0.08 0.70", "Ga 27 (4 O, was 5 O) 1.99 0.14 0.20", "O 178 (Ga4) 2.24 1.03 0.68", "O 174 (In2Ga, was In2Ga2) 2.63 -0.25 -0.56", "O 110 (InGa2) 2.77 0.15 -0.01", "In 7 (5 O) 2.91 0.22 0.31", "O 115 (Ga3) 3.19 0.74 0.12", "O 146 (InGa2) 3.20 -0.58 -0.26", "O 149 (Ga3, was InGa3) 3.31 0.90 0.47", "O 171 (InGa2) 3.35 -0.57 -0.30", "O 168 (Ga3, was Ga2) 3.37 0.28 0.95", "Ga 34 (5 O) 3.62 -0.23 -0.27", "In 5 (6 O) 3.72 0.47 0.40", "Ga 64 (5 O) 3.84 0.07 -0.17", "O 106 (Ga3) 3.92 0.96 0.66", "Ga 33 (6 O) 3.93 0.26 0.21", "In 4 (6 O) 3.95 0.08 0.52"]}, "initial-state_shifts_in_r²SCAN_of_the_cell's_107_O": {"mean_change_from_the_perfect_film_of_the_11_within_4_Å_eV": 0.36, "greatest_eV": {"here": 1.03, "at_the_same_sites_in_the_perfect_film": 0.7}, "number_over_+0.8_eV": {"here": 5, "at_the_same_sites_in_the_perfect_film": 0}}, "rough_addition_to_the_shifts_beside_the_defect_if_it_were_alone,_with_no_background_or_free_carriers,_as_a_point_charge_in_the_film's_calculated_static_permittivity_eV": 0.44, "mean_seconds_for_one_hole_on_16_vCPUs,_with_the_last_two_starting_from_r²SCAN's_orbitals": {"the start in PBEsol": 262, "r²SCAN": 402, "LAK": 427, "HSE06": 2277}, "run_times": ["r²SCAN ground state, with core levels and field gradients, in VASP, 2 runs (179 to 180 atoms): 547 to 736 s each on 16 vCPUs (AMD EPYC).", "single points with a core hole in r²SCAN, then LAK, then HSE06, in VASP, 2 runs (179 atoms): 2,899 to 3,841 s each on 16 vCPUs (AMD EPYC).", "LAK ground state, with core levels and field gradients, in VASP (179 atoms): 676 s on 16 vCPUs (AMD EPYC).", "HSE06 ground state, with core levels and field gradients, in VASP (179 atoms): 3,811 s on 16 vCPUs (AMD EPYC)."]}